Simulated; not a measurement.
{"material": "amorphous Si₈₁B₁₉ oxynitride with 50% N", "nominal_atomic_percent": {"B": 7.53, "N": 30.19, "O": 30.19, "Si": 32.09}, "how_its_cells_were_made": "The learned potential PET-MAD-S 1.6 cooled 6 melts of about 99 atoms (starting temperature 4000 to 4400 K) at 110 to 120 K/ps, with its pressure corrected to DFT's, to 45% of their starting temperature, and then to 300 K in a few ps. VASP, in r²SCAN+rVV10 without spin, then relaxed each glass's atoms and volume at 0 K. Springs kept the hot anions from pairing. So fast a quench leaves more disorder than a real glass has, and the composition may really crystallise or unmix.", "caution": "Some of these results are doubtful; see the notes after them.", "cell": "Number 2 of 6. One cell's values scatter about the glass's.", "atoms_in_the_cell": {"B": 8, "N": 30, "O": 31, "Si": 32}, "structure": {"method": "A learned potential's quench, last relaxed in r²SCAN+rVV10 by our DFT code.", "cubic_cell_side_angstrom": 10.587, "positions_angstrom": {"B": [[3.39, 6.91, 2.36], [9.88, 7.61, 0.58], [7.9, 9.02, 7.2], [0.51, 10.42, 4.9], [2.1, 5.25, 0.72], [8.32, 7.55, 9.23], [5.42, 6.8, 6.99], [3.28, 2.96, 0.5]], "N": [[4.03, 5.88, 3.2], [6.13, 4.6, 4.92], [9.13, 6.48, 0.94], [3.02, 4.2, 1.15], [3.48, 1.23, 6.4], [9.14, 3.6, 1.52], [1.83, 9.73, 0.18], [6.23, 5.71, 7.41], [5.28, 7.08, 5.59], [6.2, 2.39, 2.71], [8.4, 10.08, 8.0], [3.81, 0.48, 3.48], [5.63, 0.73, 7.76], [8.59, 5.73, 5.97], [1.91, 4.65, 7.95], [4.33, 9.54, 5.88], [10.1, 7.68, 5.65], [7.55, 7.21, 3.9], [9.76, 3.61, 9.24], [0.88, 4.81, 10.58], [6.79, 8.11, 1.33], [1.67, 9.71, 5.16], [3.25, 8.39, 2.45], [9.75, 5.62, 3.49], [4.26, 5.39, 9.33], [2.49, 6.58, 1.22], [4.72, 3.44, 7.8], [5.81, 9.17, 3.66], [9.36, 8.24, 9.92], [9.99, 0.41, 4.58]], "O": [[2.05, 7.16, 6.51], [3.86, 3.13, 3.53], [6.93, 4.15, 9.51], [7.21, 5.35, 1.78], [10.3, 6.11, 8.19], [1.41, 7.04, 4.01], [1.62, 4.47, 3.22], [3.9, 1.93, 1.15], [5.04, 10.13, 1.32], [3.27, 9.97, 8.49], [7.74, 3.56, 7.17], [5.92, 2.09, 5.48], [8.12, 3.09, 4.0], [9.99, 0.26, 10.14], [2.46, 7.6, 9.21], [8.62, 1.13, 2.16], [4.78, 7.6, 7.9], [6.57, 9.95, 9.84], [3.52, 5.11, 5.72], [0.84, 5.04, 5.59], [7.74, 1.77, 9.18], [0.63, 9.41, 8.31], [8.62, 9.35, 2.85], [7.3, 6.82, 9.72], [4.71, 8.02, 10.38], [2.99, 2.85, 9.74], [6.99, 9.05, 6.24], [8.35, 7.71, 7.77], [0.31, 10.56, 2.12], [0.32, 8.02, 1.36], [0.75, 2.05, 0.59]], "Si": [[5.67, 8.69, 5.27], [4.43, 9.62, 2.75], [10.4, 3.39, 0.31], [3.29, 0.09, 5.09], [0.65, 0.39, 0.61], [8.91, 6.68, 4.57], [7.25, 8.49, 2.96], [4.03, 7.09, 9.25], [7.03, 0.41, 8.67], [9.76, 9.69, 9.05], [8.9, 5.23, 2.06], [2.13, 5.5, 6.45], [4.79, 5.7, 4.77], [4.22, 10.46, 7.31], [8.0, 2.56, 2.44], [5.68, 4.67, 8.61], [4.52, 1.89, 2.66], [6.48, 3.06, 4.3], [1.93, 8.28, 1.26], [2.03, 9.19, 9.14], [7.44, 6.65, 0.8], [0.74, 5.52, 4.02], [9.52, 0.08, 3.0], [3.33, 4.01, 8.67], [4.97, 2.07, 6.8], [3.19, 4.41, 2.81], [9.51, 6.72, 6.93], [7.19, 4.87, 6.28], [5.8, 9.08, 0.36], [0.43, 4.81, 8.91], [1.21, 7.98, 5.35], [8.12, 3.28, 8.75]]}}, "density": {"method": "The volume that VASP's r²SCAN+rVV10 gave after the learned potential's quench.", "known_error": "It was 4% from the measured density (root mean square) in 45 oxide glasses and dense films.", "g_per_cm3": 2.66}, "thermal_conductivity": {"method": "Calculated by the harmonic theory of Allen and Feldman, in r²SCAN+rVV10 without spin, by our plane-wave PAW DFT code. That relaxed the cell's atoms again at its volume, to 0.003 eV/Å, and found its force constants by perturbation theory, at 500 eV and Γ. They were interpolated to 4×4×4 wavevectors, with the long-ranged forces of the Born charges. A mode's diffusivity sums its couplings to the others by the heat flux, and we gave that sum's delta function a Gaussian's standard deviation of 1.8 meV, which is four spacings of the lower half of the modes. The modes have Bose–Einstein statistics, and the structure is frozen at every temperature. Anharmonicity, the long free paths of sound waves, any electrons' heat and a film's interfaces are left out.", "known_error": "It usually reads low, and it failed its check on films. For about 55 bulk oxide glasses at room temperature, it gave a median 0.8 of the measured value, and 0.65 to 1.1 for eight in ten. About a quarter of those were measured as diffusivities, which we multiplied by our own heat capacities. For 19 oxide and nitride films the median was 0.8 too, but that range was 0.5 to 1.6, and it predicted the changes between one laboratory's films no better than assuming none. In–Zn and In–Ga–Zn oxides read 0.45 to 0.75, and no oxide of Hf or Zr could be checked. Other temperatures are nearly unchecked, and the cold values can be much lower still, as Si₃N₄'s was at 100 K.", "at_300_k_w_per_m_k": 1.1, "along_x_y_and_z_at_300_k_w_per_m_k": [1.12, 1.03, 1.13], "by_temperature_w_per_m_k": {"100 K": 0.433, "150 K": 0.671, "200 K": 0.853, "250 K": 0.99, "300 K": 1.1, "400 K": 1.24, "500 K": 1.33, "600 K": 1.39}}, "dielectric_response": {"method": "Perturbation theory in r²SCAN+rVV10 by our DFT code, on a shifted 2×2×2 mesh, with the ions' part from the harmonic modes at Γ. One soft mode can dominate that part in a cell.", "known_error": "These weren't themselves checked against measurements. In 356 oxide cells both constants were a median 2% above those of a method in VASP, whose static constant erred by about 25% against measured oxides. That one was 1.6 to 1.8 times too high for five of nine films with much La or Zr, and only 0.4 to 0.6 of the four highest measured constants, those of Nb₂O₅, SrTa₂O₆, LaLuO₃ and a bismuth borate.", "electronic_dielectric_constant": 3.06, "static_dielectric_constant": 5.86, "mean_born_charges_e": {"B": 2.04, "N": -2.13, "O": -1.82, "Si": 3.26}}, "notes_on_the_results": {"caution": ["In this cell, as last relaxed in r²SCAN+rVV10 by our DFT code, boron has only two neighbours within 2 Å at 1 of 8 sites. The learned potential's fast quench often leaves such atoms, which a real glass needn't have. In r²SCAN+rVV10, cells with them typically have a harmonic mode at 1,800 to 2,100 cm⁻¹, which cells without them lack."]}, "run_times": ["r²SCAN+rVV10 relaxation, perturbation theory with a field and Allen–Feldman sums in our DFT code (101 atoms): 353 s on 16 vCPUs (AMD EPYC)."]}